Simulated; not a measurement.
{"formula": "BaP4Te2", "space_group": "Pnma", "property": "surface energy and band edges", "of": {"face": "(0 0 1)", "termination": "P, with P at 0.32 Å and BaTe at 0.48 Å beneath it as cut"}, "method": {"name": "r²SCAN+rVV10 on a slab, with HSE06 for the band edges that are marked so", "program": "dft", "known_error": "In our tests on ten faces, ionisation energies were on average 0.4 eV off in HSE06 and 0.8 in r²SCAN, and up to 1.1 and 1.7 too low (MgO), and seven faces' affinities 0.3 and 0.4 eV off on average, and up to 0.9 and 1.2; the surface energy is untested."}, "notes": ["The band edges are the crystal's own, and leave out the face's states in the gap.", "The cut breaks 5.6 Ba–P (3.27 to 3.42 Å), 3.7 Ba–Te (3.78 to 3.85 Å) and 1.9 P–Te (2.47 Å) bonds per nm², for the two new faces together.", "The slab is bare and stoichiometric. A learned potential (PET-OMat) chose its cut and starting positions, from which r²SCAN+rVV10 relaxed it, with its middle held. A reconstruction may have been missed.", "The values leave out spin–orbit coupling.", "The remaining notes are on the crystal's structure and ground state.", "The gap in r²SCAN+rVV10 is typically 20 to 30% too narrow, by our tests."], "caution": "Some of these results are doubtful; see the notes after them.", "structure": {"cell": {"a": 16.564, "b": 6.498, "c": 7.095}, "sites": [["Ba", "4c", 0.1621, 0.25, 0.1003], ["P", "4c", 0.0967, 0.25, 0.6659], ["P", "4c", 0.3785, 0.25, 0.1206], ["P", "8d", 0.0651, 0.0063, 0.4619], ["Te", "4c", 0.2473, 0.25, 0.5952], ["Te", "4c", 0.4373, 0.25, 0.4404]], "relaxed_in": "r²SCAN+rVV10", "starting_structure": "a measured one from the Crystallography Open Database", "slab": {"atoms": 84, "thickness_A": 21.3, "surface_cell": {"a": 6.5, "b": 16.56, "gamma": 90.0}}}, "values": {"surface_energy_J_per_m2": 0.51, "ionisation_energy_eV": 5.06, "electron_affinity_eV": 3.75, "ionisation_energy_hse06_eV": 5.26, "electron_affinity_hse06_eV": 3.55, "gap_at_face_eV": 1.0, "filled_surface_states_above_valence_top_eV": 0.3, "tensile_surface_stress_averaged_over_directions_N_per_m": 0.2, "outer_atoms_move_out_from_slab_middle_A": {"P": 0.06}}, "ground_state": {"method": "r²SCAN+rVV10", "program": "dft", "energy_above_hull_meV_per_atom": 0, "magnetic_order": "none"}, "notes_on_the_results": {"notes": ["Relaxing moves Te atoms by up to 1.6 Å, so the values are of a face that has rearranged, and may no longer end as it was cut.", "Another cut of this face gives 0.46 J/m²."]}, "run_times": {"this_property": ["The learned potential PET-OMat, first guess at the structure, which DFT may not use (28 atoms): 14 s on 4 vCPUs (Intel Xeon).", "The learned potential PET-OMat, screening and relaxations of candidate slabs, 3 runs (at most 128 atoms): from 49 s (1 face) to 6.4 min (14 faces) on 16 vCPUs (AMD EPYC), summing to 8.8 min.", "r²SCAN+rVV10 relaxation in a fixed cell, 10 runs (cell with vacuum): from 36 s (28 atoms, 9 k-points, 7 steps) to 91 s (84 atoms, 3 k-points, 7 steps) on 16 vCPUs (AMD EPYC), summing to 10 min.", "r²SCAN+rVV10 single point, 16 runs: from 14 s (28 atoms, 32 k-points) to 99 s (84 atoms, 8 k-points, cell with vacuum) on 16 vCPUs (AMD EPYC), summing to 12 min.", "r²SCAN+rVV10 single point, 2 runs (28 atoms): 26 s (4 k-points, cell with vacuum) and 39 s (24 k-points) on 4 vCPUs (AMD EPYC).", "r²SCAN+rVV10 single point with band energies, 6 runs: from 16 s (28 atoms, 30 k-points, bands at 1 k-point) to 4.0 min (84 atoms, 8 k-points, bands at 14 k-points, cell with vacuum) on 16 vCPUs (AMD EPYC), summing to 13 min.", "r²SCAN+rVV10 single point with band energies (28 atoms, 12 k-points, bands at 1 k-point): 26 s on 4 vCPUs (AMD EPYC).", "HSE06 single point with band energies (28 atoms, 18 k-points, bands at 3 k-points): 44 s on 32 vCPUs (AMD EPYC).", "HSE06 single point, 2 runs (56 atoms, 2 k-points, cell with vacuum): 22 to 38 min each on 32 vCPUs (AMD EPYC).", "HSE06 single point, 3 runs (cell with vacuum): from 6.3 min (28 atoms, 4 k-points) to 18 min (56 atoms, 2 k-points) on 16 vCPUs (AMD EPYC), summing to 40 min.", "Together these used 55 vCPU-hours.", "These runs were for 5 cuts of its faces together."]}}